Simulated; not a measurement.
{"formula": "CrAs2", "space_group": "Pnnm", "property": "magnetic moments under pressure", "method": {"name": "r²SCAN, from cells of slightly less and more volume with the shape and atoms relaxed, at 0 K", "program": "dft", "known_error": "In our tests of r²SCAN on three strongly magnetic metals, the net moment's fall with pressure was within 12% of the measured one in two of them, but three times too small in YFe₂, and in 29 crystals whose d ln m/d ln V was 1 or more, another meta-GGA found no magnetic order in half, and typically differed by a factor of two in the rest."}, "notes": ["r²SCAN can give V, Cr or Mn moments that are too large, or that the real metal lacks, and may then make it far too soft. In one test, on ten metals in which a third or more of the atoms were of those elements and had at least 1 μB, three bulk moduli were 24 to 43% below the measured ones, and the rest within 18%.", "The remaining notes are on the crystal's structure and ground state.", "r²SCAN can give a metal moments that are too large, or that the real one lacks, and can choose the wrong order.", "r²SCAN's large moments on Cr made several metals' volumes over 5% too large in our tests."], "caution": "The crystal's structure or ground state is in some doubt; see the notes after the results.", "structure": {"cell": {"a": 5.405, "b": 6.356, "c": 3.1}, "sites": [["Cr", "2a", 0, 0, 0], ["As", "4g", 0.1696, 0.3736, 0]], "relaxed_in": "r²SCAN", "starting_structure": "a guess, made by putting other elements into another crystal's structure, and relaxing or resizing it with learned potentials"}, "values": {"log_moment_slope_with_log_volume": 0.9, "hydrostatic_bulk_modulus_GPa": 93.3}, "ground_state": {"method": "r²SCAN", "program": "dft", "energy_above_hull_meV_per_atom": 0, "magnetic_order": "antiferromagnetic"}, "notes_on_the_results": {"notes": ["With 2% less and more volume (steps of 0.02 in ln V), and the shape and atoms relaxed, in the same magnetic order, the pressure changes by +1.96 and −1.78 GPa, which is a bulk modulus of 93.3 GPa. Each 1% of volume changes a by 0.20%, b by 0.29% and c by 0.50%.", "The integral of the spin density's size, which is 1.04 μB per atom, changes by −1.79% when squeezed and by +1.80% when stretched, so d ln m/d ln V is 0.90.", "The remaining notes are on the crystal's structure and ground state.", "Learned potentials relaxed some other structures of this formula and put them higher, and DFT didn't calculate them, so one may still be lower.", "The ground state's bands, in r²SCAN, touch or overlap only slightly, and that functional can close a real gap."]}, "run_times": {"this_property": ["r²SCAN relaxation in a fixed cell, 6 runs (12 atoms, 8×8×8 k-mesh, spin-polarised): from 39 s (2 steps) to 63 s (3 steps) on 16 vCPUs (Intel Xeon), summing to 4.9 min."]}}